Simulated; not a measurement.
{"formula": "La2ZnAl3", "space_group": "P6_3/mmc", "property": "relaxed structure and formation energy", "method": {"name": "r²SCAN", "program": "dft", "known_error": "On alloys and other crystals with few anions or none in our tests, it missed measured formation enthalpies by 0.05 eV per atom and volumes by 1.5% on average. Its competing phases and elements may have used any of our builds. Put on one zero, their energies agreed within 0.13 meV per atom in nine of ten, but about one magnetic run in fifty ended in another state."}, "notes": ["A learned potential took the relaxation's first steps, and DFT finished it. No distortion of lower symmetry was looked for, except any that an order of spins or orbitals brings, so the crystal may be unstable against one.", "The hull is built from a list of measured and predicted phases of these elements, in the same method. Most of those were relaxed by a learned potential and then loosely by DFT, which in a few left the potential's cell as it was.", "The states at the Fermi level are averaged over about 0.1 eV.", "The formation energy is relative to double hcp La, hcp Zn and fcc Al.", "Our list of phases has no other structure of this formula, so none was compared."], "values": {"formation_energy_eV_per_atom": -0.477, "energy_above_hull_meV_per_atom": 34, "cohesive_energy_eV_per_atom": 3.83, "band_gap_eV": 0.0, "states_at_fermi_level_per_eV_per_atom": 0.4, "unenhanced_sommerfeld_coefficient_mJ_per_K2_per_mol_of_atoms": 0.95, "density_g_per_cm3": 5.33, "volume_Å3_per_atom": 22.02, "magnetic_order": "none", "dimensions_of_bonding": 3, "is_polar": false, "nearest_neighbours_Å": {"Zn–Al": 2.84, "La–La": 3.1}, "neighbours": {"La": "4 La (1 at 3.10 and 3 at 3.64 Å), 9 Al (6 at 3.29 and 3 at 3.40 Å) and 3 Zn at 3.42 Å", "Zn": "6 Al at 2.84 Å and 6 La at 3.42 Å [icosahedron]", "Al": "2 Zn at 2.84 Å, 4 Al (2 at 2.84 and 2 at 2.96 Å) and 6 La (4 at 3.29 and 2 at 3.40 Å) [icosahedron]"}, "lowest_mixture_of_other_formulas": [{"formula": "LaAl2", "space_group": "Fd-3m", "share_of_atoms": 0.571, "formation_energy_eV_per_atom": -0.541, "structure_is_from": "the Materials Project"}, {"formula": "La6Zn7Al5", "space_group": "Cm", "share_of_atoms": 0.429, "formation_energy_eV_per_atom": -0.471, "structure_is_from": "our own calculations"}], "energy_above_that_mixture_meV_per_atom": 34}, "structure": {"cell": {"a": 5.801, "c": 9.068}, "sites": [["La", "4f", "1/3", "2/3", 0.0789], ["Zn", "2a", 0, 0, 0], ["Al", "6h", 0.83, 0.66, 0.25]], "relaxed_in": "r²SCAN", "before_relaxation": {"source": "a calculated one from the Alexandria database", "space_group": "P6_3/mmc", "cell": {"a": 5.814, "c": 9.1}, "sites": [["La", "4f", "1/3", "2/3", 0.0758], ["Zn", "2a", 0, 0, 0], ["Al", "6h", 0.8287, 0.6574, 0.25]]}}, "notes_on_the_results": {"notes": ["The relaxed crystal is itself among the listed phases, one from Alexandria.", "No lower state came from starting with parallel or opposed spins."]}, "run_times": {"relaxation_and_ground_state": ["The learned potential PET-MAD, first guess at the structure, which DFT may not use (12 atoms): 12 s on 4 vCPUs (AMD EPYC).", "r²SCAN single point, 9 runs (12 atoms): from 10 s (48 k-points, spin-polarised) to 45 s (144 k-points, spin-polarised, light settings) on 4 vCPUs, summing to 3.9 min.", "r²SCAN single point, 2 runs (24 atoms, 72 k-points, spin-polarised, light settings): 14 to 23 s each on 16 vCPUs.", "r²SCAN relaxation, 2 runs (12 atoms): 14 s (196 k-points, 6 steps) and 17 s (486 k-points, 7 steps) on 16 vCPUs (Intel Xeon).", "r²SCAN single point with band energies (12 atoms, 245 k-points, bands at 95 k-points): 6 s on 16 vCPUs (AMD EPYC).", "Together these used 36 vCPU-minutes."]}}